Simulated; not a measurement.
{"material": "amorphous Sb₂₆Ge₁₂Te₆₂", "family": "selector and phase-change alloys", "design": {"base": "Te", "second": "Ge", "second_percent": 12, "third": "Sb", "third_percent": 26, "fourth": null, "fourth_percent": 0}, "nominal_atomic_percent": {"Ge": 12.0, "Sb": 26.0, "Te": 62.0}, "method": "One cell of this glass, which learned potentials quenched from the melt and DFT then relaxed. One cell's values scatter about the glass's. The melts were cooled under a load, which was chosen to bring six trial glasses near their measured densities. So fast a quench leaves more disorder than a real glass has, and the composition may really crystallise or unmix. VASP then calculated the cells in r²SCAN+rVV10 at one k-point, without spin. A cell counts as relaxed if no force is over 0.15 eV/Å. A learned potential proposes how the ions follow a strain or a field, and directions in which it slides are pinned. That can leave one cell's modulus a fifth too high. The moduli are Voigt's averages, an upper bound. Neighbours are counted within 0.4 Å of the sum of their covalent radii but not across four-membered rings, and their means are over the atoms. The mean bond length averages each kind of bond's median. The formation energy is from the elements' crystals and molecules, whose runs had their own cutoff and k-meshes, with no correction. The electrons' responses are plain r²SCAN's. The spectrum is of independent electrons on a finer mesh, with the empty bands raised by HSE06's shift. Tauc's line is fitted where α is 100,000 to 400,000 per cm. The index is at 1550 nm, from that spectrum alone. The index leaves out the defects' absorption, below the Tauc gap or under 0.25 eV in r²SCAN. A nearly gapless cell's index can be a fifth from the others'.", "check_against_measurements": {"summary": "Against measurements on chalcogenide films and glasses, this method's mean error, and its root-mean-square error in a change, were: density 3% low and 4% (32 cases, and 1 with no value); Young's modulus 14% low and 20% (32 cases); index 7% high and 11% (18 cases); dielectric constant κ 4% high and 24% (8 cases, and 2 with no value); Tauc gap 22% low and 29% (27 cases). Over amorphous materials of all sorts, they were 1% high and 2% for 50 bond lengths, and 1% high and 13% for 53 coordination numbers. Between like materials the Tauc gap did no better than predicting no change. There were too few cases to judge dielectric constant κ. No formation energy or thermal conductivity was compared.", "properties": {"density": {"bar": "met", "least_change_taken_as_resolved": "10%"}, "Young's modulus": {"bar": "missed, with an error in a change of 20%, against a bar of 13% and 44% for predicting no change", "least_change_taken_as_resolved": "22%"}, "refractive index": {"bar": "missed, with an error in a change of 11%, against a bar of 3.5% and 22% for predicting no change", "least_change_taken_as_resolved": "13%"}, "mean bond length": {"bar": "missed, with an error in a change of 2.7% among films, against a bar of 2% and 22% for predicting no change", "least_change_taken_as_resolved": "4%"}, "mean coordination number": {"bar": "missed, with an error in a change of 13% (15% among films), against a bar of 10% and 69% for predicting no change", "least_change_taken_as_resolved": "17%"}}, "failed": {"Tauc gap, between like materials": "an error in a change of 29%, against a bar of 9% and 24% for predicting no change"}}, "atoms_in_the_cell": {"Ge": 12, "Sb": 26, "Te": 62}, "density_g_per_cm3": 5.695, "youngs_modulus_gpa": 23.015, "mean_coordination": 2.64, "mean_bond_length_angstrom": 2.852, "formation_energy_ev_per_atom": 0.021, "refractive_index": 4.893, "tauc_gap_ev": 0.623, "bulk_modulus_gpa": 15.863, "shear_modulus_gpa": 9.146, "hse06_gap_between_levels_at_gamma_ev": 0.688, "failures": ["It gave no response to a field. Its Born charges missed their sum rule by over 0.1 e an atom, as a stalled run's can, and it is left out."], "structure_from_the_learned_potential": {"cubic_cell_side_angstrom": 14.928, "positions_angstrom": {"Ge": [[0.979, 14.75, 4.066], [12.396, 0.201, 0.984], [8.822, 8.963, 1.36], [5.979, 9.145, 14.281], [12.507, 14.795, 5.029], [13.123, 11.106, 6.667], [10.654, 4.844, 7.928], [4.92, 7.555, 3.31], [10.375, 8.502, 7.903], [3.209, 11.113, 11.891], [6.437, 4.608, 14.251], [7.291, 3.964, 3.093]], "Sb": [[1.507, 10.614, 4.893], [2.153, 2.752, 6.374], [1.776, 10.99, 0.22], [7.286, 14.401, 6.727], [12.43, 9.917, 11.168], [5.452, 11.086, 4.764], [8.83, 0.617, 2.191], [7.338, 5.817, 9.389], [5.507, 13.912, 10.658], [11.914, 14.581, 11.707], [2.838, 13.649, 7.601], [1.146, 6.681, 6.639], [10.624, 6.213, 14.23], [9.761, 12.293, 7.966], [11.555, 3.948, 3.265], [3.836, 7.125, 11.145], [11.525, 2.525, 11.012], [6.446, 10.012, 10.091], [2.925, 5.603, 0.141], [6.843, 3.005, 10.867], [4.709, 13.731, 1.78], [14.081, 4.141, 14.109], [9.89, 11.884, 13.766], [0.861, 3.907, 2.843], [12.723, 9.108, 0.195], [8.293, 6.475, 5.364]], "Te": [[13.799, 1.528, 3.198], [0.557, 10.392, 12.36], [8.225, 4.003, 7.289], [14.714, 4.309, 5.788], [5.203, 1.506, 6.549], [2.249, 6.482, 2.8], [11.35, 6.47, 6.04], [10.1, 14.798, 13.908], [2.651, 13.601, 10.789], [9.242, 5.597, 2.433], [3.294, 13.157, 4.74], [6.566, 7.674, 11.836], [14.026, 12.198, 10.656], [8.635, 2.197, 4.527], [4.481, 4.373, 12.497], [2.906, 14.272, 14.602], [0.171, 9.311, 1.757], [0.564, 0.523, 7.049], [2.13, 4.366, 9.52], [5.695, 0.916, 12.854], [8.975, 1.493, 9.55], [14.199, 0.448, 13.311], [0.664, 6.413, 13.537], [12.562, 6.008, 12.249], [2.976, 2.012, 3.722], [10.839, 2.507, 0.909], [3.773, 8.865, 5.664], [10.934, 13.803, 3.009], [12.342, 13.358, 8.197], [14.366, 8.457, 5.325], [7.191, 8.055, 7.517], [6.08, 2.725, 1.146], [9.724, 10.434, 10.146], [0.803, 13.55, 1.388], [7.409, 13.406, 4.128], [4.285, 5.829, 8.463], [12.547, 11.88, 14.626], [12.388, 2.965, 8.352], [0.286, 6.557, 9.374], [10.525, 10.438, 5.826], [9.63, 8.697, 13.34], [1.107, 11.371, 7.609], [1.688, 2.923, 0.234], [8.489, 11.668, 1.26], [8.722, 4.27, 13.033], [6.759, 13.898, 14.718], [7.522, 8.973, 3.925], [10.136, 6.26, 10.04], [6.278, 11.66, 12.414], [5.825, 12.191, 7.762], [5.604, 5.25, 4.68], [4.534, 10.865, 1.885], [8.858, 13.859, 10.554], [3.62, 9.698, 9.619], [11.255, 8.977, 2.57], [13.873, 12.559, 4.201], [4.737, 1.711, 9.267], [13.364, 5.627, 1.877], [3.386, 8.573, 13.894], [6.388, 6.767, 0.782], [14.521, 2.591, 11.551], [13.1, 8.869, 8.661]]}}, "structure_relaxed_by_dft": {"cubic_cell_side_angstrom": 15.16, "positions_angstrom": {"Ge": [[1.002, 15.049, 4.211], [12.645, 0.329, 1.148], [8.665, 8.881, 1.002], [5.946, 9.025, 14.51], [12.681, 15.079, 5.141], [13.458, 11.308, 6.685], [10.854, 5.192, 8.058], [4.913, 7.563, 3.332], [10.742, 8.759, 7.759], [3.135, 11.341, 12.29], [6.508, 4.524, 14.366], [7.426, 4.017, 3.075]], "Sb": [[1.607, 10.707, 4.946], [2.302, 2.847, 6.494], [1.581, 11.208, 0.232], [7.377, 14.549, 6.849], [12.336, 10.151, 11.179], [5.561, 11.151, 4.798], [8.867, 0.564, 2.432], [7.523, 5.96, 9.579], [5.743, 13.93, 10.865], [12.069, 15.042, 11.916], [2.957, 13.787, 7.587], [1.274, 6.798, 6.854], [10.557, 6.061, 14.377], [9.994, 12.635, 7.928], [11.664, 4.016, 3.261], [3.779, 7.165, 11.392], [11.959, 3.095, 11.385], [6.356, 10.087, 10.357], [2.887, 5.806, 0.043], [6.71, 2.675, 10.856], [4.949, 13.751, 1.867], [14.305, 4.179, 14.535], [10.188, 12.002, 13.912], [0.963, 4.01, 2.953], [12.87, 9.197, 0.148], [8.22, 6.688, 5.476]], "Te": [[13.995, 1.695, 3.454], [0.428, 10.958, 12.69], [8.472, 4.112, 7.563], [15.083, 4.458, 5.969], [5.382, 1.59, 6.78], [2.294, 6.669, 2.777], [11.624, 6.62, 6.043], [10.415, 14.904, 14.206], [2.891, 13.706, 10.953], [9.346, 5.749, 2.531], [3.305, 13.323, 4.767], [6.524, 7.723, 12.094], [13.735, 12.681, 10.789], [8.698, 2.297, 4.657], [4.495, 4.331, 12.702], [3.205, 14.445, 14.855], [15.129, 9.554, 1.839], [0.66, 0.553, 6.986], [2.242, 4.39, 9.697], [6.305, 0.784, 12.896], [9.048, 1.42, 9.574], [14.445, 0.484, 13.575], [0.505, 6.521, 13.799], [12.591, 5.809, 12.43], [3.063, 2.255, 3.825], [10.928, 2.475, 0.964], [3.845, 8.958, 5.699], [11.121, 14.118, 3.078], [12.668, 13.628, 8.201], [14.708, 8.602, 5.527], [6.962, 8.039, 7.717], [6.282, 2.671, 1.093], [9.79, 10.601, 10.001], [0.969, 13.852, 1.242], [7.509, 13.579, 4.22], [4.414, 5.888, 8.632], [12.762, 11.98, 14.903], [12.695, 3.481, 8.688], [0.539, 6.634, 9.642], [10.808, 10.848, 5.809], [9.731, 8.664, 13.507], [1.217, 11.502, 7.674], [1.695, 3.028, 0.335], [8.945, 11.655, 1.343], [8.764, 4.338, 12.955], [7.178, 13.681, 0.125], [7.634, 9.095, 3.985], [10.288, 6.829, 10.024], [6.397, 11.749, 12.664], [5.864, 12.31, 7.842], [5.722, 5.279, 4.731], [4.539, 10.918, 2.009], [9.343, 14.047, 10.677], [3.551, 9.82, 10.01], [11.068, 9.317, 2.316], [14.2, 12.968, 4.282], [4.57, 1.436, 9.401], [13.451, 5.706, 1.796], [3.306, 8.635, 14.072], [6.251, 6.636, 0.748], [14.767, 2.524, 11.694], [13.332, 9.147, 8.757]]}}, "run_times": ["melt and quench on a learned NEP in LAMMPS, and an anneal on PET-MAD-S 1.6, 6 runs (100 atoms): 1,099 to 1,368 s each on 4 vCPUs (AMD EPYC).", "r²SCAN+rVV10 relaxation in VASP, 6 runs (100 atoms): 1,029 to 1,768 s each on 16 vCPUs (AMD EPYC, Intel Xeon).", "r²SCAN response to a field in VASP, 3 runs (100 atoms): 4,067 to 8,799 s each on 16 vCPUs (AMD EPYC).", "r²SCAN+rVV10 force constants in VASP, 2 runs (100 atoms): 851 to 1,010 s each on 16 vCPUs (AMD EPYC).", "r²SCAN+rVV10 elastic constants in VASP, 6 runs (100 atoms): 1,202 to 1,954 s each on 16 vCPUs (AMD EPYC, Intel Xeon).", "HSE06 levels in VASP, 4 runs (100 atoms): 164 to 318 s each on 16 vCPUs (AMD EPYC, Intel Xeon).", "r²SCAN optical spectrum in VASP, 4 runs (100 atoms): 520 to 906 s each on 16 vCPUs (AMD EPYC).", "r²SCAN response to a field in VASP, with no result: 121 s on 16 vCPUs (AMD EPYC)."]}